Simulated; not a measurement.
{"formula": "Sr2In2O5", "space_group": "C2/m", "property": "Bader charges", "method": {"name": "r²SCAN, with Bader's analysis of the density", "program": "our DFT code", "known_error": "In our tests on over 100 crystals, our DFT code's and VASP's mean charges of an element differed by 0.01 e in the median, and by about 0.3 e at most, in perchlorates, where our DFT code's match a calculation with all the electrons."}, "notes": ["Sites are numbered by element in the order of the structure's list, and are given only where an element's atoms differ by 0.05 e or more.", "A Bader charge is not an oxidation state: in a salt it's usually smaller, and in an alloy it also counts how the atoms share the space.", "Our own script averages the atoms' charges, and gives any maximum of the density on a bond between two like atoms of a non-metal or metalloid to those atoms.", "The remaining notes are on the crystal's structure and ground state.", "The gap of an oxide of Zn, Cd, In or tetravalent Sn in r²SCAN is often half the real one."], "caution": "The crystal's structure or ground state is in some doubt; see the notes after the results.", "structure": {"cell": {"a": 11.621, "b": 4.124, "c": 6.694, "beta": 123.84}, "sites": [["Sr", "4i", 0.3756, 0, 0.7252], ["In", "4i", 0.1117, 0, 0.8079], ["O", "2a", 0, 0, 0], ["O", "4i", 0.122, 0, 0.4998], ["O", "4i", 0.3497, 0, 0.0836]], "relaxed_in": "r²SCAN", "starting_structure": "a calculated one from the Alexandria database"}, "values": {"mean_charges_e": {"Sr": 1.57, "In": 1.88, "O": -1.38}, "charges_of_unlike_sites_e": {"O1": -1.41, "O2": -1.39, "O3": -1.36}, "mean_basin_volumes_Å3": {"Sr": 16.4, "In": 12.6, "O": 15.0}}, "ground_state": {"method": "r²SCAN", "program": "our DFT code", "energy_above_hull_meV_per_atom": 87, "magnetic_order": "none"}, "notes_on_the_results": {"notes": ["The remaining notes are on the crystal's structure and ground state.", "Another structure of this formula, a measured one (COD 2002271) in space group Ima2, lies 41 meV per atom below the crystal."]}, "run_times": {"this_property": ["Our DFT code, r²SCAN single point with Bader charges (9 atoms, 288 k-points): 16 s on 4 vCPUs (AMD EPYC)."]}}